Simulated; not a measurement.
{"formula": "CsNpGeI6", "space_group": "C2", "property": "band gap", "method": {"name": "HSE06, without phonons or spin–orbit coupling", "program": "dft", "known_error": "We have no test on such magnets, and in our tests on four magnetic dioxides of actinides HSE06 missed the measured gap by 0.3 eV on average."}, "notes": ["HSE06's band edges were sought on its k-mesh, at points where the ground state's bands lie at or near their edges, and where its own levels pointed to a narrower gap. So a place that symmetry doesn't fix is usually taken from those bands, and is only rough.", "Spin–orbit coupling, which is left out, splits a partly filled f shell, and may change this gap markedly.", "Coordinates of k are in the reciprocal axes of the conventional cell.", "The remaining notes are on the crystal's structure and ground state.", "A partly filled 5f shell has several states in r²SCAN, and a calculation can end in one that is up to 0.1 eV per atom above the lowest, with another gap and another ranking of the magnetic orders.", "The ground state's moments on neptunium are the spins alone, without the orbital moments that spin–orbit coupling brings. The real moments on neptunium, and their order, may be quite different, or they may vanish.", "r²SCAN puts the filled 5f levels of neptunium too high and the empty ones too low, so the real gap may be much wider than r²SCAN's, as it was by 1.5 to 2 eV in our tests of three dioxides.", "r²SCAN+rVV10 can choose the wrong magnetic order, or give one to a crystal that really has none."], "caution": "The crystal's structure or ground state is in some doubt; see the notes after the results.", "values": {"band_gap_eV": 3.2, "gap_type": "direct", "valence_top_at": "near k = (0.67, 0, −0.33)", "conduction_bottom_at": "near k = (0.67, 0, −0.33)", "least_direct_gap_eV": 3.2, "band_gap_with_spin_orbit_eV": null}, "structure": {"cell": {"a": 8.05, "b": 13.655, "c": 7.951, "beta": 89.58}, "sites": [["Cs", "2a", 0, 0, 0], ["Np", "2b", 0, 0.331, 0.5], ["Ge", "2b", 0, 0.6659, 0.5], ["I", "4c", 0.1219, 0.5037, 0.2755], ["I", "4c", 0.1838, 0.8081, 0.2795], ["I", "4c", 0.2047, 0.1872, 0.2743]], "relaxed_in": "r²SCAN+rVV10", "starting_structure": "a calculated one from the Alexandria database"}, "ground_state": {"method": "r²SCAN+rVV10", "program": "dft", "energy_above_hull_meV_per_atom": 53, "band_gap_eV": 1.87, "band_gap_with_spin_orbit_eV": 1.8, "magnetic_order": "ferromagnetic", "kind_of_order_is_decided_in_this_method": false}, "notes_on_the_results": {"notes": ["Both edges belong to the majority spin.", "HSE06 with spin–orbit coupling isn't set up here for magnets. The change that the coupling makes in r²SCAN+rVV10 would leave a gap of 3.13 eV, but what it does to this partly filled shell there needn't hold in HSE06.", "The remaining notes are on the crystal's structure and ground state.", "The magnetic order is undecided, since the orders that were compared may have ended in different structures or states."]}, "run_times": {"this_property": ["HSE06 single point with band energies (9 atoms, 3×3×3 k-mesh, bands at 8 k-points, spin-polarised): 54 min on 16 vCPUs (Intel Xeon).", "HSE06 single point with band energies (9 atoms, 3×3×3 k-mesh, bands at 8 k-points, spin-polarised): 5.6 min on 32 vCPUs (Intel Xeon).", "PBEsol+U single point, 2 runs (9 atoms, 8 k-points, spin-polarised): 27 s to 4.4 min each on 4 vCPUs (Intel Xeon).", "PBEsol+U search for the lowest filling of the orbitals (9 atoms, 8 k-points, spin-polarised, light settings): 4.7 min on 4 vCPUs (Intel Xeon).", "Together these used 18 vCPU-hours."]}}